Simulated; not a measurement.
{"formula": "Na6FeBr2Cl6", "space_group": "Fm-3m", "property": "relaxed structure and formation energy", "method": {"name": "r²SCAN+U+rVV10 (U = 2.5 eV on Fe)", "program": "dft", "known_error": "On oxides and halides with a U in our tests, it missed measured formation enthalpies by 0.03 eV per atom and volumes by 2% on average. Its competing phases and elements may have used any of our builds. Put on one zero, their energies agreed within 0.13 meV per atom in nine of ten, but about one magnetic run in fifty ended in another state."}, "notes": ["A learned potential took the relaxation's first steps, and DFT finished it. No distortion of lower symmetry was looked for, except any that an order of spins or orbitals brings, so the crystal may be unstable against one.", "The hull is built from a list of measured and predicted phases of these elements, in the same method. Most of those were relaxed by a learned potential and then loosely by DFT, which in a few left the potential's cell as it was.", "The energies of the metals with a U, and of O₂, F₂ and Cl₂, each have a shift that is fitted to measured formation enthalpies.", "The formation energy is relative to bcc Na, Fe's fitted energy, solid Br₂ and Cl₂'s fitted energy.", "Our list of phases has no other structure of this formula, so none was compared.", "Its gap is called direct or indirect in the zone of the magnetic cell, which is twice as large as the crystal's primitive cell and folds its bands.", "In our tests on five chlorides and bromides, the gap in r²SCAN with a U was up to 1.5 eV too narrow.", "r²SCAN+U+rVV10 can choose the wrong magnetic order, or give one to a crystal that really has none."], "caution": "Some of these results are doubtful; see the notes after them.", "values": {"formation_energy_eV_per_atom": -1.823, "energy_above_hull_meV_per_atom": 18, "band_gap_eV": 3.3, "gap_is_direct": true, "least_direct_gap_eV": 3.3, "density_g_per_cm3": 2.63, "volume_Å3_per_atom": 23.87, "magnetic_order": "antiferromagnetic", "kind_of_order_is_decided_in_this_method": false, "net_moment_μB_per_formula_unit": 0.0, "dimensions_of_bonding": 3, "is_polar": false, "nearest_neighbours_Å": {"Fe–Cl": 2.53, "Na–Br": 2.82}, "neighbours": {"Na": "2 Br at 2.82 Å and 4 Cl at 2.83 Å [NaBr₂Cl₄ octahedron, angles 78 to 102°]", "Fe": "6 Cl at 2.53 Å [FeCl₆ octahedron]", "Br": "6 Na at 2.82 Å", "Cl": "1 Fe at 2.53 Å and 4 Na at 2.83 Å"}, "shortest_distances_of_other_pairs_Å": {"Na–Na": 3.99, "Na–Fe": 3.99}, "lowest_mixture_of_other_formulas": [{"formula": "NaCl", "space_group": "Fm-3m", "share_of_atoms": 0.8, "formation_energy_eV_per_atom": -2.091, "structure_is_from": "the Materials Project"}, {"formula": "FeBr2", "space_group": "P-3m1", "share_of_atoms": 0.2, "formation_energy_eV_per_atom": -0.838, "structure_is_from": "the Materials Project"}], "energy_above_that_mixture_meV_per_atom": 18}, "structure": {"cell": {"a": 11.272}, "sites": [["Na", "24d", 0, 0.25, 0.25], ["Fe", "4a", 0, 0, 0], ["Br", "8c", 0.25, 0.25, 0.25], ["Cl", "24e", 0.2245, 0, 0]], "relaxed_in": "r²SCAN+U+rVV10 (U = 2.5 eV on Fe)", "before_relaxation": {"source": "a calculated one, made by putting other elements into a structure from the Materials Project or the Crystallography Open Database and relaxing it with the learned potential PET-OMat", "space_group": "Fm-3m", "cell": {"a": 11.523}, "sites": [["Na", "24d", 0, 0.25, 0.25], ["Fe", "4a", 0, 0, 0], ["Br", "8c", 0.25, 0.25, 0.25], ["Cl", "24e", 0.2195, 0, 0]]}}, "notes_on_the_results": {"notes": ["Through its 2 Br and 4 Cl, Na shares edges with 8 Na and 2 Fe, and corners with 6 Na (Na–Cl/Br–Na 168 to 180°). Through its 6 Cl, Fe shares edges with 12 Na.", "The magnetic order is undecided, since the lowest states are too close to rank with confidence. The spins lie 8.0 Å or more apart and hardly couple, so they would be paramagnetic at all but the lowest temperatures.", "The gap depends on the order: in r²SCAN+U+rVV10 and on the same k-points, another state, with a net moment of 4.0 μB per formula unit, has a gap that is 0.07 eV narrower.", "Occupations of the d shells' natural orbitals, out of 1 for each spin, with U = 2.5 eV on Fe: Fe, majority 1.00 × 5 and minority 0.99, 0.12, 0.09, 0.02 × 2.", "The electrons with a U may settle in several states, and this is the lowest that a search found in this cell. The orbitals with a U have less symmetry than the starting structure, and the atoms were free to follow."]}, "run_times": {"relaxation_and_ground_state": ["The learned potential PET-OMat, first guess at the structure, which DFT may not use (15 atoms): 8 s on 4 vCPUs (Intel Xeon).", "r²SCAN+U+rVV10 single point, 2 runs (15 atoms, 3×3×3 k-mesh, spin-polarised): 41 to 51 s each on 4 vCPUs (Intel Xeon).", "r²SCAN+U+rVV10 search for the lowest filling of the orbitals, 3 runs (spin-polarised, light settings): from 42 s (30 atoms, 4 k-points) to 3.7 min (15 atoms, 2×2×2 k-mesh) on 4 vCPUs (Intel Xeon), summing to 6.5 min.", "r²SCAN+U+rVV10 single point, 9 runs (15 atoms): from 7 s (3×3×3 k-mesh, light settings) to 31 s (3×3×3 k-mesh, spin-polarised) on 4 vCPUs (Intel Xeon), summing to 2.9 min.", "r²SCAN+U+rVV10 single point, 5 runs (30 atoms, spin-polarised, light settings): from 5 s to 31 s (both of those: 8 k-points) on 16 vCPUs, summing to 91 s.", "r²SCAN+U+rVV10 relaxation, 6 runs (spin-polarised): from 9 s (15 atoms, 5×5×5 k-mesh, 2 steps) to 37 s (30 atoms, 64 k-points, 2 steps) on 16 vCPUs, summing to 1.8 min.", "r²SCAN+U+rVV10 single point with band energies, 2 runs (30 atoms, 64 k-points, spin-polarised): 35 s (bands at 21 k-points) and 1.7 min (bands at 53 k-points) on 16 vCPUs (Intel Xeon).", "Together these used 2.2 vCPU-hours."]}}